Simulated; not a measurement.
{"step": "SiClF3* → SiF3* + Cl*", "face": "NiSi(111)", "about": "Part of a network of reactions for the thermal atomic layer deposition of NiSi on itself. The slab was cut from the crystal at rev-vdW-DF2's lattice (a = 5.156, b = 3.364, c = 5.600 Å), and is 8.2 Å thick, with its lowest 57% of atoms held and Ni and Si outermost. In rev-vdW-DF2 it had the lowest surface energy, by only 1 to 3%, of 39 endings of 9 low-index faces that aren't polar, each in its smallest cell, at chemical potentials midway between those of the film's equilibria with its two neighbouring solids. In rev-vdW-DF2's tests of this slab with Cl, CO and an adatom, a finer k-mesh than the energies' moved an energy of adsorption by up to 0.01 eV (0.8%), a wider cell (where the site was the same) by 0.009 eV (0.7%), and more held layers by 0.03 eV (2.3%), where the percentages are of those energies' mean size.", "method": "Plane-wave PAW DFT in our DFT code. rev-vdW-DF2 made the structures and vibrations, from starts that learned potentials proposed, and r²SCAN+rVV10, optB88-vdW and RPBE are single points on those structures. optB88-vdW is close kin to rev-vdW-DF2, so their agreement shows little, and RPBE has no dispersion, so it binds large fragments too weakly. A star marks what is adsorbed. Each fragment is alone in its cell on a clean face, where a film that grows is crowded and rough. Energies are electronic, with no zero-point energy unless they say so. The slab is Ni42Si48, with its lowest 51 atoms held, in a cell of 1.16 nm² by 27.5 Å, with a dipole correction. Its k-mesh is 2×2 shifted for structures and 3×3 shifted for energies, which are extrapolated from a Gaussian smearing of 0.2 eV. Each energy had a search for lower electronic states. rev-vdW-DF2's also tested for a magnet, and the other methods have spin only where it found one. Wavenumbers are with the slab held still, so by the reduced mass the stretch of a bond to one of its atoms is too low, by up to about half where that atom is much the lighter. Reactants and products are each at their lowest found, and apart, from runs that aren't among those timed here. For a metal complex that any cycle doses, a whole silane, H2, O2, O3 and N2O, that is only among the forms in which it lands from the gas. Free molecules and solids were relaxed in rev-vdW-DF2 too, in cells and meshes of their own, and each method has one cutoff for them and the slab. Atoms count as bonded within 1.22 times the sum of their covalent radii plus 0.1 Å, and hollows of different stacking aren't told apart.", "search": "The learned potential PET-MAD began 18 scans and 40 guesses with the bonds half made, and refined the lowest, which it also tried at 24 other places. Another learned potential climbed from 32 copies of the lowest tops. DFT tried 2 of the lowest paths, and a lower one may exist. Moves between sites and conformers are taken to be faster than the step. One calculator jumped between all these structures, which is the likely cause of any warning on its trajectory's energy.", "known_errors": ["Against 15 barriers of small molecules on Ru, Rh, Ir and NiAl, derived from measurements (three are those of functionals that match molecular beams, one of them RPBE), the mean absolute error was 0.41 eV (46% of the mean size) in rev-vdW-DF2, 0.50 (55%) in r²SCAN+rVV10, 0.35 (39%) in optB88-vdW and 0.16 (18%) in RPBE. On average rev-vdW-DF2 put the 7 from the gas 0.56 eV (77%) too low, the 5 splittings on the surface 0.29 eV (31%) too low and the 3 recombinations 0.28 eV (22%) too high. In rev-vdW-DF2, 29 differences between them of over 0.2 eV (0.87 on average) were 58% off, and 86% had the right sign. So rev-vdW-DF2 missed our pass mark (0.2 eV and 25%, with differences under 50% off and 85% right in sign). RPBE met it. Trends between faces are barely tested. No measured case had a halogen, a precursor or a large ligand, or was on Mo or a silicide.", "A random 162 steps were searched again on PET-MAD alone, about three times as hard and from another seed. In rev-vdW-DF2 its top was over 0.1 eV lower (about 14% of a typical barrier) in 24, and that much higher in 11. Only 10 of the lower ones were converged saddles that lead to the products, and those were at most 0.5 eV lower.", "As a test of the program alone, VASP made r²SCAN+rVV10 single points on the same structures for 1099 steps of smaller fragments without spin. Its barriers differed from our DFT code's by a mean 0.004 eV (0.6% of their mean size), and by at most 0.03."], "outcome": "The top is a saddle that was converged on DFT's forces, with a negative curvature along its mode. DFT relaxations from its two sides gave the structures before and after it. Those could stop at 0.05 eV/Å, so either may be a shelf and no true minimum.", "top_above_the_reactants_eV": {"rev-vdW-DF2": 0.49, "r²SCAN+rVV10": 0.54, "optB88-vdW": 0.5, "RPBE": 0.7, "range": "0.21 eV, 38% of their mean size (0.05 eV without RPBE)"}, "top_above_the_free_molecule_eV": {"rev-vdW-DF2": 0.21, "r²SCAN+rVV10": 0.22, "optB88-vdW": 0.13, "RPBE": 0.83, "range": "0.70 eV, 201% of their mean size (0.09 eV without RPBE)", "signs": "agree"}, "reaction_energy_eV": {"rev-vdW-DF2": -1.31, "r²SCAN+rVV10": -1.44, "optB88-vdW": -1.3, "RPBE": -1.14, "range": "0.30 eV, 23% of their mean size (0.14 eV without RPBE)", "signs": "agree"}, "rates": {"about": "By transition-state theory, at kT/h over the highest in free energy of the top and the two sides, with no tunnelling, diffusion or count of equivalent paths. Where two fragments meet, a constant is per site, and is to be multiplied by both coverages. The adsorbate's atoms vibrate harmonically on a rigid slab, with imaginary modes and those under 50 cm⁻¹ raised to that, which understates the entropy of what is loosely bound.", "°C": [200, 300, 400], "forward": {"rev-vdW-DF2_zero_point_change_to_the_top_eV": -0.03, "rev-vdW-DF2_prefactor_over_the_top_at_300_°C_per_s": "8.7e+11", "log10_rate_constant_per_s": {"rev-vdW-DF2": [6.9, 7.8, 8.5], "r²SCAN+rVV10": [6.4, 7.4, 8.1], "optB88-vdW": [6.8, 7.7, 8.4], "RPBE": [4.8, 6.0, 6.9], "range": [2.1, 1.8, 1.6], "range_without_RPBE": [0.5, 0.4, 0.4]}}, "backward": {"rev-vdW-DF2_zero_point_change_to_the_top_eV": -0.01, "rev-vdW-DF2_prefactor_over_the_top_at_300_°C_per_s": "2.4e+12", "log10_rate_constant_per_s": {"rev-vdW-DF2": [-6.8, -3.4, -1.1], "r²SCAN+rVV10": [-8.7, -5.0, -2.4], "optB88-vdW": [-6.8, -3.4, -1.1], "RPBE": [-7.1, -3.7, -1.3], "range": [1.9, 1.6, 1.3], "range_without_RPBE": [1.9, 1.6, 1.3]}}, "from_the_gas": {"about": "Of an ideal gas that is trapped at every collision, and then either leaves or takes this step, on 15 sites a nm².", "collisions_per_site_and_s_at_10_Pa": [7400.0, 6700.0, 6200.0], "log10_chance_per_collision": {"rev-vdW-DF2": [-6.3, -5.7, -5.3], "r²SCAN+rVV10": [-6.4, -5.8, -5.4], "optB88-vdW": [-5.4, -5.0, -4.7], "RPBE": [-12.9, -11.2, -9.9], "range": [7.5, 6.2, 5.2], "range_without_RPBE": [1.0, 0.8, 0.7]}}}, "in_rev-vdW-DF2": {"apart": {"SiClF3*": "no bond to the slab", "Cl*": "Cl to 1 Si", "SiF3*": "Si to 1 Si"}, "along_the_path": {"before": {"eV_against_the_top_on_the_structures_mesh": -0.44, "parting_Si2–Cl5_Å": 2.01, "bonded": "no bond to the slab"}, "top": {"eV_against_the_top_on_the_structures_mesh": 0.0, "parting_Si2–Cl5_Å": 2.12, "bonded": "Si to 1 Si"}, "after": {"eV_against_the_top_on_the_structures_mesh": -1.26, "parting_Si2–Cl5_Å": 3.67, "bonded": "Si to 1 Si; Cl to 1 Si"}}, "at_the_top": {"bonds_to_the_slab_Å": {"Si2–Si(s)": [2.79]}, "own_bonds_Å": {"F1–Si2": 1.61, "Si2–F3": 1.6, "Si2–F4": 1.6, "Si2–Cl5": 2.12}, "bader_charge_e": -0.23, "bader_charges_e": {"F1": -0.86, "Si2": 3.02, "F3": -0.86, "F4": -0.84, "Cl5": -0.7}, "work_function_eV": {"clean": 4.92, "with_it": 5.58}, "largest_move_of_a_slab_atom_Å": 0.19, "wavenumbers_cm-1": "101i 27 33 37 80 94 183 187 245 307 355 457 762 851 902", "structure_Å": "F1 0.00 0.00 2.47; Si2 1.56 -0.07 2.87; F3 2.37 1.31 2.85; F4 1.43 -0.29 4.45; Cl5 2.58 -1.89 2.49; Si(s) 1.85 0.20 0.10"}}, "notes": ["SiClF3* is taken as it lands from the gas, with no full bond from its Si to the slab. A form with one may be much lower, and may be the one in which it lands on another face.", "In RPBE the reactant lies above the free molecule at this structure, so that method's rates here mean little."], "run_times": ["a search for a fragment's poses with the learned potential PET-MAD (95 atoms): 916 s on 16 vCPUs (AMD EPYC).", "a search for a step's saddles with the learned potential PET-MAD (95 atoms): 2,258 s on 16 vCPUs (AMD EPYC).", "rev-vdW-DF2 search for a saddle and its ends in our DFT code, with the learned potential PET-MAD choosing the steps (95 atoms): 1,183 s on 16 vCPUs (AMD EPYC).", "rev-vdW-DF2 relaxation of a slab in our DFT code (90 atoms): 40 s on 16 vCPUs (AMD EPYC).", "rev-vdW-DF2 single point on a slab in our DFT code, with a search for lower electronic states, 3 runs (90 to 95 atoms): 25 to 431 s each on 16 vCPUs (AMD EPYC).", "r²SCAN+rVV10 single point on a slab in our DFT code, with a search for lower electronic states, 2 runs (90 to 95 atoms): 171 to 257 s each on 16 vCPUs (AMD EPYC).", "optB88-vdW single point on a slab in our DFT code, with a search for lower electronic states, 2 runs (90 to 95 atoms): 38 to 78 s each on 16 vCPUs (AMD EPYC).", "RPBE single point on a slab in our DFT code, with a search for lower electronic states, 2 runs (90 to 95 atoms): 40 to 63 s each on 16 vCPUs (AMD EPYC).", "searches for saddles and their ends with a learned potential, and not DFT (95 atoms): 33 s on one shared H100.", "rev-vdW-DF2 force constants of an adsorbate by finite differences in our DFT code (95 atoms): 755 s on 16 vCPUs (AMD EPYC)."]}